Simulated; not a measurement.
{"formula": "BaCdAs2O7", "space_group": "P-1", "property": "lattice thermal conductivity", "of": {"temperature_K": 600}, "method": {"name": "the phonons' Boltzmann equation with three-phonon, four-phonon and isotope scattering, and wave-like tunnelling between branches, on forces from r²SCAN", "program": "The DFT code, phono3py 4.13 and FourPhonon 1.3, with our own scripts for the force constants", "known_error": "In our tests near 300 K, some in PBEsol, crystals that were too anharmonic for this method or had imaginary modes came out at 0.3 to 4 times the measured value."}, "notes": ["The crystal is taken as perfectly ordered, and any mixing of its elements on one kind of site, as in a solid solution, would usually lower the conductivity, and greatly if their masses differ widely.", "An element's sites are numbered in the order in which the structure lists them.", "Wavevectors q are in the reciprocal axes of the conventional cell.", "The remaining notes are on the crystal's structure and ground state.", "The gap in r²SCAN is typically 20 to 30% too narrow, by our tests."], "caution": "Some of these results are doubtful; see the notes after them.", "values": {"conductivity_W_per_m_K": null}, "structure": {"cell": {"a": 5.832, "b": 7.311, "c": 7.751, "alpha": 100.27, "beta": 90.7, "gamma": 97.48}, "sites": [["Ba", "2i", 0.1994, 0.2748, 0.4309], ["Cd", "2i", 0.1862, 0.1647, 0.8979], ["As", "2i", 0.2898, 0.6691, 0.8994], ["As", "2i", 0.3152, 0.777, 0.3144], ["O", "2i", 0.0922, 0.819, 0.891], ["O", "2i", 0.0955, 0.9048, 0.3174], ["O", "2i", 0.2146, 0.4569, 0.7796], ["O", "2i", 0.2841, 0.6161, 0.1138], ["O", "2i", 0.2877, 0.6459, 0.4697], ["O", "2i", 0.4223, 0.098, 0.6757], ["O", "2i", 0.4416, 0.2284, 0.1249]], "relaxed_in": "r²SCAN", "starting_structure": "a calculated one from the Materials Project"}, "ground_state": {"method": "r²SCAN", "program": "dft", "energy_above_hull_meV_per_atom": 0, "magnetic_order": "none"}, "notes_on_the_results": {"notes": ["The conductivity isn't settled, since at 600 K the calculated widths of its phonons are on average 8.6% of their frequencies, and we trust this perturbation theory only up to 8%. The fitted force constants give no imaginary phonon.", "The solution itself came to 0.83 W/(m K), as a mean over directions. That and the figures below may be far off, and count as no values. In our tests, crystals that were too anharmonic mostly came out at 0.4 to 0.9 times their measured conductivities, but CuI at 4 times. The force constants were fitted to the forces in 142 randomly displaced supercells, with Born charges found by perturbation theory with r²SCAN.", "By direction, the solution came to 0.98 W/(m K) along a, 0.71 along b and 0.77 along c, and its principal values are 0.69, 0.81 and 0.99. The lowest lies 26° from b.", "The heat capacity is 2.59 MJ/(m³ K). In displacements as large as classical thermal motion's, the cubic forces are 22% of the harmonic ones. The strongest bonds set that figure, which says little of a loosely held atom. Over all the modes, most of which carry little heat, the phonons' widths are on average 8.6% of their frequencies. Four-phonon collisions make 20% of the scattering of those that carry the heat.", "Half of the heat is carried by phonons below 41 cm⁻¹, and nine tenths below 370, in a spectrum that reaches 925 and whose widest gap runs from 553 to 739. Half is carried by free paths of over 5.4 nm, in modes that hold 0.58% of the heat capacity. Half is carried by phonons that are faster than 2.0 km/s, and half by those that live longer than 2.4 ps. These medians follow whichever modes still carry the heat, so more scattering can raise them.", "By frequency, in steps of 100 cm⁻¹ from zero, the shares of the heat are 79, 8, 1, 3, 3, 0, 0 and 1%, with 4% above 800. By branch, counted from the lowest at each wavevector, the first 6 carry 26, 24, 16, 3, 2 and 2%, and the other 60 together 28%.", "These are the 8 modes with the largest shares of the heat on this mesh of 245 wavevectors, each with its number of equivalent wavevectors, its frequency, speed and lifetime, and their joint share: branch 3 at q = (0, 0, 1/5), ×2, 37 cm⁻¹, 4.0 km/s, 5.1 ps, 3.9%; branch 3 at q = (1/7, 0, 0), ×2, 41 cm⁻¹, 4.5 km/s, 3.9 ps, 3.7%; branch 1 at q = (1/7, 0, 0), ×2, 15 cm⁻¹, 2.0 km/s, 18 ps, 3.3%; branch 2 at q = (0, 1/7, 0), ×2, 15 cm⁻¹, 2.3 km/s, 17 ps, 3.1%; branch 1 at q = (0, 1/7, 0), ×2, 12 cm⁻¹, 1.7 km/s, 26 ps, 2.6%; branch 1 at q = (0, 0, 1/5), ×2, 18 cm⁻¹, 2.0 km/s, 10 ps, 2.1%; branch 2 at q = (1/7, 0, 0), ×2, 21 cm⁻¹, 2.6 km/s, 6.3 ps, 1.9%; branch 3 at q = (0, 1/7, 0), ×2, 31 cm⁻¹, 4.4 km/s, 2.9 ps, 1.9%. The modes nearest Γ also stand for the longer waves that the mesh misses, so their shares, and those of the lowest frequencies, depend on the mesh. The four-phonon rates are sampled at random, so the lifetime and share of a mode that is scattered mostly that way can be far off.", "It would be 17% higher without four-phonon scattering, the same with one isotope of each element, and the same by relaxation times. Tunnelling between modes gives 47% of it, or 0.39 W/(m K), which is left out of the shares of the heat above. Our own correction for the longest sound waves, which phono3py's mesh samples poorly, gives 9% of the conductivity. In grains of 100 nm, whose walls scatter every phonon, it is 0.79 W/(m K), or 95% as much. That includes 0.39 W/(m K) of tunnelling, which was calculated again with the walls' scattering added to the modes' widths. Of the heat in those grains, tunnelling aside, half is carried below 43 cm⁻¹ and nine tenths below 396, and the lowest three branches carry 62%. With tunnelling, the conductivity within such a grain is 0.94 W/(m K) along a, 0.68 along b and 0.73 along c. Tunnelling isn't calculated again for the mean values without four-phonon scattering and with one isotope of each element, but is held at 0.39 W/(m K).", "By the fitted force constants, the lowest optical mode at Γ is 46 cm⁻¹, moving the atoms mostly along a, with 43% of its kinetic energy on Ba, 27% on Cd, 18% on As (12% on As2) and 13% on O; and the lowest mode of the waves that double the cell, at q = (0, 1/2, 0), is 30 cm⁻¹, moving the atoms mostly along a, with 46% of its kinetic energy on Ba, 24% on As (13% on As2 and 11% on As1), 17% on O and 14% on Cd. Under 40 cm⁻¹ the fit can be off by tens of cm⁻¹, and can hide a weak instability. A mode can be low because its atoms are heavy, so these shares needn't show which atom is held most loosely.", "At 600 K its phonons are strongly damped. Heat then also shifts their frequencies, which is left out, and can change the value by a third or more.", "A separate calculation of its harmonic spectrum, by frozen waves, found no imaginary mode at its own wavevectors."]}, "run_times": {"this_property": ["Drawing of randomly displaced supercells: 4 s on 4 vCPUs (AMD EPYC).", "r²SCAN single point, 122 runs: from 6 s (66 atoms, 6 k-points) to 51 s (110 atoms, 2×2×2 k-mesh) on 16 vCPUs, summing to 39 min.", "r²SCAN single point, 24 runs: from 27 s to 62 s (both of those: 66 atoms, 4 k-points) on 4 vCPUs (Intel Xeon), summing to 15 min.", "r²SCAN DFPT permittivity and Born charges with their ground state (22 atoms, 36 k-points, further k-points of its own for the field's response): 30 s on 16 vCPUs (AMD EPYC).", "phono3py and FourPhonon, phonon Boltzmann transport with three-phonon scattering and randomly sampled four-phonon processes, after a fit of force constants to given forces (22 atoms, 245 three-phonon q-points): 17 min on 16 vCPUs (AMD EPYC).", "Together these used 16 vCPU-hours."]}}